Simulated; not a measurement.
{"formula": "Mo2Te3Se", "space_group": "P-6m2", "property": "lattice thermal conductivity", "of": {"temperature_K": 300}, "method": {"name": "the phonons' Boltzmann equation with three-phonon, four-phonon and isotope scattering, and wave-like tunnelling between branches, on forces from r²SCAN+rVV10", "program": "The DFT code, phono3py 4.13 and FourPhonon 1.3, with our own scripts for the force constants", "known_error": "In our test of r²SCAN+rVV10 near 300 K on 14 crystals of layers or chains, and none of molecules, it was typically a factor of 1.4 from the measured value, and mostly too high."}, "notes": ["Te and Se are ordered here on sites with like surroundings, over which a real sample may mix them at random. The conductivity is the ordered model's. Scattering by disorder is left out, so the disordered alloy's may be several times lower, above all where it mixes unlike masses.", "The conductivity is a mean over directions, for the perfect lattice as it is at 0 K, whether or not that survives to this temperature.", "The force constants were fitted to the forces in 90 randomly displaced supercells, with Born charges found by perturbation theory with r²SCAN.", "Across weak bonds the value is the least sure: in three layered crystals, other random supercells moved it by 11 to 24%, and the ratio of the best direction to the worst by up to 37%.", "The strongest bonds set the cubic forces' share, which says little of a loosely held atom.", "The carriers' medians are weighted by the heat that each mode carries, and that of the free path needn't be the product of the other two. These medians follow whichever modes still carry the heat, so more scattering can raise them.", "The carriers' speed along a direction is only its part that way, and the figures that name no direction are of the mean.", "Branches are counted from the lowest at each wavevector.", "The phonons' mesh has 675 wavevectors, and a listed mode's share of the heat is that of all its equivalent wavevectors together. The modes nearest Γ also stand for the longer waves that the mesh misses, so their shares, and those of the lowest frequencies, depend on the mesh.", "The grains' walls are taken to scatter every phonon. The values by axis within one grain include tunnelling.", "An element's sites are numbered in the order in which the structure lists them.", "Wavevectors q are in the reciprocal axes of the conventional cell.", "The values leave out spin–orbit coupling."], "caution": "Some of these results are doubtful; see the notes after them.", "values": {"conductivity_W_per_m_K": 20, "conductivity_by_axis_W_per_m_K": {"a": 30, "b": 30, "c": 1.3}, "isotopically_pure_conductivity_W_per_m_K": 22, "conductivity_in_100_nm_grains_W_per_m_K": 9.4, "conductivity_by_axis_within_one_100_nm_grain_W_per_m_K": {"a": 14, "b": 14, "c": 0.36}, "frequency_below_which_heat_is_carried_in_100_nm_grains_cm-1": {"50%": 70, "90%": 119}, "percent_of_heat_by_the_lowest_three_branches_in_100_nm_grains": 24, "lattice_thermal_diffusivity_mm2_per_s": 13, "isochoric_heat_capacity_MJ_per_m3_K": 1.6, "heat_carriers": {"median_free_path_nm": 100, "median_speed_km_per_s": 2.4, "median_lifetime_ps": 39, "percent_of_heat_capacity_that_carries_half_the_heat": 3.1}, "heat_carriers_along_the_best_direction": {"median_speed_km_per_s": 2.0, "median_lifetime_ps": 38, "percent_of_heat_capacity_that_carries_half_the_heat": 2.1}, "heat_carriers_along_the_worst_direction": {"median_speed_km_per_s": 1.3, "median_lifetime_ps": 140, "percent_of_heat_capacity_that_carries_half_the_heat": 0.09}, "frequency_below_which_heat_is_carried_cm-1": {"50%": 55, "90%": 102}, "percent_of_heat_by_frequency_cm-1": {"0 to 40": 32, "40 to 60": 26, "60 to 80": 20, "80 to 100": 11, "100 to 120": 6, "over 120": 5}, "percent_of_heat_by_branch": {"1": 9, "2": 8, "3": 8, "4": 7, "5": 8, "6": 7, "7 to 36": 53}, "modes_that_carry_the_most_heat": [{"branch": 8, "at": "q = (1/15, 0, 1/3)", "equivalent_wavevectors": 12, "frequency_cm-1": 32, "speed_km_per_s": 3.6, "lifetime_ps": 120, "percent_of_heat": 3.9}, {"branch": 8, "at": "q = (1/15, 0, 0)", "equivalent_wavevectors": 6, "frequency_cm-1": 32, "speed_km_per_s": 4.2, "lifetime_ps": 130, "percent_of_heat": 3.2}, {"branch": 9, "at": "q = (1/15, 0, 1/3)", "equivalent_wavevectors": 12, "frequency_cm-1": 35, "speed_km_per_s": 3.3, "lifetime_ps": 110, "percent_of_heat": 1.9}, {"branch": 3, "at": "q = (1/15, 0, 1/3)", "equivalent_wavevectors": 12, "frequency_cm-1": 21, "speed_km_per_s": 2.5, "lifetime_ps": 120, "percent_of_heat": 1.7}, {"branch": 9, "at": "q = (1/15, 1/15, 1/3)", "equivalent_wavevectors": 12, "frequency_cm-1": 53, "speed_km_per_s": 3.6, "lifetime_ps": 65, "percent_of_heat": 1.5}, {"branch": 11, "at": "q = (1/15, 0, 1/3)", "equivalent_wavevectors": 12, "frequency_cm-1": 40, "speed_km_per_s": 3.1, "lifetime_ps": 83, "percent_of_heat": 1.5}, {"branch": 2, "at": "q = (1/15, 0, 0)", "equivalent_wavevectors": 6, "frequency_cm-1": 20, "speed_km_per_s": 2.6, "lifetime_ps": 140, "percent_of_heat": 1.2}, {"branch": 10, "at": "q = (1/15, 1/15, 1/3)", "equivalent_wavevectors": 12, "frequency_cm-1": 54, "speed_km_per_s": 3.4, "lifetime_ps": 64, "percent_of_heat": 1.2}], "heat_capacity_weighted_anharmonic_linewidth_percent_of_frequency": 0.39, "cubic_forces_at_classical_thermal_displacements_percent_of_harmonic": 14, "four_phonon_percent_of_heat_carrying_phonons_scattering": 3, "tunnelling_percent_of_conductivity": 0}, "structure": {"cell": {"a": 3.479, "c": 27.843}, "sites": [["Mo", "1a", 0, 0, 0], ["Mo", "1b", 0, 0, 0.5], ["Mo", "2h", "1/3", "2/3", 0.2429], ["Te", "2g", 0, 0, 0.1776], ["Te", "2g", 0, 0, 0.3082], ["Te", "2h", "1/3", "2/3", 0.4347], ["Se", "2h", "1/3", "2/3", 0.0576]], "relaxed_in": "r²SCAN+rVV10", "starting_structure": "a calculated one from the Alexandria database"}, "ground_state": {"method": "r²SCAN+rVV10", "program": "dft", "energy_above_hull_meV_per_atom": 23, "magnetic_order": "none"}, "notes_on_the_results": {"notes": ["The conductivity would be 3% higher without four-phonon scattering, and 10% lower in the relaxation-time approximation.", "Our own correction for the longest sound waves, which phono3py's mesh samples poorly, gives 6% of the conductivity.", "By the fitted force constants, the lowest optical mode at Γ is 16 cm⁻¹, moving the atoms mostly perpendicular to c, with 73% of its kinetic energy on Te (36% on Te1 and 36% on Te2) and 27% on Mo (27% on Mo3); and the lowest mode of the waves that double the cell, at A, is 8 cm⁻¹, moving the atoms mostly perpendicular to c, with 73% of its kinetic energy on Te (34% on Te3 and 20% on Te2) and 27% on Mo (14% on Mo3 and 13% on Mo2). Under 40 cm⁻¹ the fit can be off by tens of cm⁻¹, and can hide a weak instability. A mode can be low because its atoms are heavy, so these shares needn't show which atom is held most loosely.", "In its harmonic spectrum, by frozen waves, a mode at Γ or on the zone's boundary is too soft, beside the calculation's noise, to be sure of its frequency or that it's real.", "The remaining notes are on the crystal's structure and ground state.", "The crystal's relaxation began in space group P3m1 with 12 atoms in the primitive cell, and ended within 0.03 Å of the higher symmetry of space group P-6m2.", "In r²SCAN+rVV10, a gap as narrow as this crystal's is often half the real one, or less."]}, "run_times": {"this_property": ["Drawing of randomly displaced supercells: 1 s on 4 vCPUs (AMD EPYC).", "r²SCAN+rVV10 single point, 94 runs: from 14 s (36 atoms, 16 k-points) to 2.0 min (36 atoms, 72 k-points) on 16 vCPUs, summing to 60 min.", "r²SCAN DFPT permittivity and Born charges with their ground state (12 atoms, 242 k-points, 648-point k-mesh for the density and further k-points of its own for the field's response): 2.3 min on 16 vCPUs (Intel Xeon).", "phono3py and FourPhonon, phonon Boltzmann transport with three-phonon scattering and randomly sampled four-phonon processes, after a fit of force constants to given forces (12 atoms, 675 three-phonon q-points): 2.0 min on 16 vCPUs (AMD EPYC).", "Together these used 17 vCPU-hours."]}}